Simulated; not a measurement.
{"material": "amorphous Hf₆₄Mg₂₆Al₁₀ oxide", "family": "amorphous high-κ oxides", "design": {"base": "Hf", "second": "Al", "second_percent": 10, "third": "Mg", "third_percent": 26, "fourth": null, "fourth_percent": 0, "nitrogen": 0}, "nominal_atomic_percent": {"Al": 3.72, "Hf": 23.79, "Mg": 9.67, "O": 62.83}, "method": "The learned potential PET-MAD-S 1.6 cooled 6 melts of about 101 atoms (starting temperature 4200 to 4500 K) at 92 to 290 K/ps, with its pressure corrected to DFT's, to 45% of their starting temperature, and then to 300 K in a few ps. r²SCAN+rVV10 then relaxed each glass's atoms and volume at 0 K. Springs kept the hot anions from pairing. So fast a quench leaves more disorder than a real glass has, and the composition may really crystallise or unmix. VASP then calculated the cells in r²SCAN+rVV10 at one k-point, without spin. A cell counts as relaxed if no force is over 0.15 eV/Å. A learned potential proposes how the ions follow a strain or a field, and directions in which it slides are pinned. That can leave one cell's modulus a fifth too high. The moduli are Voigt's averages, an upper bound. Neighbours are counted within 1.32 times the cation's usual distance to its three nearest anions, and their means are over the cations. The mean bond length averages each kind of bond's median. The formation energy is from the elements' crystals and molecules, whose runs had their own cutoff and k-meshes, with no correction. The electrons' responses are plain r²SCAN's. The spectrum is of independent electrons on a finer mesh, with the empty bands raised by HSE06's shift. Tauc's line is fitted where α is 30,000 to 200,000 per cm, and no gap is given where it ends well below the cells' lowest transitions. The index is at 633 nm, from ε∞ in a finite field, with that spectrum's dispersion.", "check_against_measurements": {"summary": "Against measurements on dense films and bulk glasses of oxides and oxynitrides, this method's mean error, and its root-mean-square error in a change, were: density 1% low and 5% (45 cases); Young's modulus 18% low and 21% (29 cases); index 1% high and 3% (34 cases); dielectric constant κ 3% low and 37% (76 cases); Tauc gap 13% low and 23% (31 cases, and 1 with no value). Over amorphous materials of all sorts, they were 1% high and 2% for 50 bond lengths, and 1% high and 13% for 53 coordination numbers. No formation energy or thermal conductivity was compared.", "properties": {"density": {"bar": "met", "least_change_taken_as_resolved": "12%"}, "Young's modulus": {"bar": "missed, with an error in a change of 21% (23% among films), against a bar of 11% and 64% for predicting no change", "least_change_taken_as_resolved": "26%"}, "refractive index": {"bar": "missed, with an error in a change of 4.1% among films, against a bar of 3.5% and 19% for predicting no change", "least_change_taken_as_resolved": "7%"}, "dielectric constant κ": {"bar": "missed, with an error in a change of 37% (45% among films), against a bar of 15% and 90% for predicting no change", "least_change_taken_as_resolved": "57%"}, "Tauc gap": {"bar": "missed, with an error in a change of 23%, against a bar of 9% and 39% for predicting no change", "least_change_taken_as_resolved": "26%"}, "mean bond length": {"bar": "missed, with an error in a change of 2.7% among films, against a bar of 2% and 22% for predicting no change", "least_change_taken_as_resolved": "4%"}, "mean coordination number": {"bar": "missed, with an error in a change of 13% (15% among films), against a bar of 10% and 69% for predicting no change", "least_change_taken_as_resolved": "17%"}}}, "density_g_per_cm3": {"mean": 7.69, "standard_error": 0.073, "cells": 6}, "youngs_modulus_gpa": {"mean": 141.237, "standard_error": 8.15, "cells": 6}, "refractive_index": {"mean": 1.981, "standard_error": 0.009, "cells": 4}, "static_dielectric_constant": {"mean": 17.132, "standard_error": 0.631, "cells": 4}, "tauc_gap_ev": {"mean": 5.636, "standard_error": 0.071, "cells": 4}, "mean_coordination": {"mean": 5.792, "standard_error": 0.077, "cells": 6}, "mean_bond_length_angstrom": {"mean": 2.063, "standard_error": 0.005, "cells": 6}, "formation_energy_ev_per_atom": {"mean": -3.516, "standard_error": 0.007, "cells": 6}, "reuss_lower_bound_on_youngs_modulus_gpa": 131.311, "neighbours": {"Al": {"O": {"number": 4.409, "median_distance_angstrom": 1.799}}, "Hf": {"O": {"number": 6.262, "median_distance_angstrom": 2.1}}, "Mg": {"O": {"number": 5.153, "median_distance_angstrom": 2.036}}, "O": {"Al": {"number": 0.254, "median_distance_angstrom": 1.799}, "Hf": {"number": 2.377, "median_distance_angstrom": 2.1}, "Mg": {"number": 0.796, "median_distance_angstrom": 2.036}}}, "spectrum": {"note": "Near and below the gap it includes the defect states that so fast a quench leaves.", "photon_energy_ev": [4.6, 5.1, 5.6, 6.1, 6.6, 7.1, 7.6, 8.1, 8.6], "epsilon_2": [0.0, 0.0, 0.02, 0.309, 1.093, 2.327, 3.564, 4.359, 4.768]}, "notes_on_the_results": {"remarks": ["1 of the 6 melts showed Bragg peaks at first, and ended amorphous only when cooled again, faster.", "HSE06's highest filled and lowest empty levels at Γ, which may be a defect's, lie 5.32, 5.59, 5.55, 5.55 eV apart in the cells. It puts the six levels on each side of the gap 1.11 eV further apart, on average, than r²SCAN does.", "Tauc's line is fitted to the cells' mean r²SCAN spectrum of independent electrons, raised by that much, where α is 30,000 to 200,000 cm⁻¹. α first reaches 10,000 cm⁻¹ at 5.80 eV and 100,000 cm⁻¹ at 6.45 eV.", "The cells' own indices are 1.982, 1.957, 1.999, 1.985, and those cells' mean density is 7.773 g/cm³."]}, "run_times": ["melt and quench on the learned potential PET-MAD-S 1.6 (with VASP's single points, to correct its pressure), 6 runs (100 to 102 atoms): 6,780 to 11,812 s each on 4 vCPUs (AMD EPYC).", "r²SCAN+rVV10 relaxation in VASP, 6 runs (100 to 102 atoms): 497 to 596 s each on 16 vCPUs (AMD EPYC).", "r²SCAN response to a field in VASP, 4 runs (100 to 102 atoms): 1,142 to 1,941 s each on 16 vCPUs (AMD EPYC).", "r²SCAN+rVV10 force constants in VASP, 4 runs (100 to 102 atoms): 482 to 960 s each on 16 vCPUs (AMD EPYC).", "r²SCAN+rVV10 elastic constants in VASP, 6 runs (100 to 102 atoms): 1,201 to 1,648 s each on 16 vCPUs (AMD EPYC).", "HSE06 levels in VASP, 4 runs (100 to 102 atoms): 208 to 283 s each on 16 vCPUs (AMD EPYC).", "r²SCAN optical spectrum in VASP, 4 runs (100 to 102 atoms): 559 to 1,010 s each on 16 vCPUs (AMD EPYC)."]}